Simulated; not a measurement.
{"formula": "CuI", "space_group": "P6_3mc", "property": "orbital make-up of the electronic states", "method": {"name": "r²SCAN+rVV10, with Löwdin's projections of the states", "program": "our DFT code", "known_error": "In our tests on 61 crystals, our DFT code and VASP agreed within 0.05 eV on a centre and 1 point on a share nine times in ten, but another choice of orbitals often changes a share by 10 to 60% of itself, and typically moves a centre by 0.1 eV, or by 0.3 for an early metal's d and 0.7 for a metal's p."}, "notes": ["Our DFT code projects the states on free atoms' orbitals, made orthogonal by Löwdin's method, and our own script averages over energy, so counts and shares are approximate.", "A shell's centre is the mean energy of the middle 80% of its filled states, over all its element's atoms, and its marks are the means around their 10% and 90% points. Its count includes its share of the bonds, so a formally empty shell has one too.", "Energies are from the valence-band top, and states are counted down to −12 eV, or −17 for I 5p. A shell may have gaps between its marks, so its centre is a mean and needn't be a level. Weight in a distant band can pull a mark far out, and the centre too.", "The shares of the highest filled and the lowest empty state are means over any states that are degenerate with them. Those within 0.3 eV can differ, since a flatter band nearby can outweigh that state.", "These states are calculated without spin–orbit coupling, which would split I 5p.", "The remaining notes are on the crystal's structure and ground state.", "r²SCAN binds monovalent Cu in halides too weakly against divalent Cu and the metal, by 0.3 to 0.5 eV for each Cu atom in our tests against measurement. So it makes the real CuCl, CuBr and CuI unstable, and halides with less Cu too stable.", "r²SCAN+rVV10 puts Cu's and Ag's filled d levels too high, so such a compound's gap is typically 1 to 2 eV too narrow, and can close.", "With spin–orbit coupling a gap in r²SCAN+rVV10 is usually too narrow, so it needn't be nearer the real one than the gap without."], "caution": "Some of these results are doubtful; see the notes after them.", "structure": {"cell": {"a": 4.212, "c": 6.958}, "sites": [["Cu", "2b", "1/3", "2/3", 0], ["I", "2b", "1/3", "2/3", 0.3711]], "relaxed_in": "r²SCAN+rVV10", "starting_structure": "a calculated one from the Materials Project"}, "values": {"filled_shells": {"Cu 3d": {"electrons_per_atom": 9.9, "centre_eV": -1.86, "lower_mark_eV": -3.4, "upper_mark_eV": -1.0}, "I 5p": {"electrons_per_atom": 5.4, "centre_eV": -4.14, "lower_mark_eV": -5.7, "upper_mark_eV": -1.0}}, "shares_within_0.3_eV_of_the_valence_band_top_percent": {"Cu 3d": 55, "I 5p": 44, "the rest": 1}, "shares_within_0.3_eV_of_the_conduction_band_bottom_percent": {"I 5p": 5, "Cu 3d": 1, "the rest": 94}, "shares_of_the_highest_filled_state_percent": {"Cu 3d": 53, "I 5p": 47}, "shares_of_the_lowest_empty_state_percent": {"the rest": 100}}, "ground_state": {"method": "r²SCAN+rVV10", "program": "our DFT code", "energy_above_hull_meV_per_atom": 28, "magnetic_order": "none"}, "notes_on_the_results": {"notes": ["The rest of the states lies in shells that aren't named, such as most elements' outer s, or in no orbital, as between the atoms. At the conduction-band bottom it is so large that the named shells are a poor description. Most metals' empty p shells aren't projected on, so their neighbours' counts and shares take in part of that weight.", "The remaining notes are on the crystal's structure and ground state.", "Another structure of this formula, one from the Materials Project in space group P3m1, lies 14 meV per atom below the crystal."]}, "run_times": {"this_property": ["Our DFT code, r²SCAN+rVV10 single point with density of states (4 atoms, 196 k-points, 1,800-point k-mesh for the density of states): 19 s on 4 vCPUs (AMD EPYC)."]}}